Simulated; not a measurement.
{"formula": "Ba2AlAmO5", "space_group": "P2_1", "property": "refractive index and optical absorption", "method": {"name": "r²SCAN by independent particles, moved to HSE06's gap, without excitons, local fields, phonons or spin–orbit coupling", "program": "dft", "known_error": "In our test on PbTe, whose gap spin–orbit coupling nearly closes, this method falsely made it a solar cell of 28% efficiency."}, "notes": ["Spin–orbit coupling, which is left out, splits a partly filled f shell, and may change the gap and this spectrum markedly.", "The onsets share the error of HSE06's gap. We have no test on such magnets, and in our tests on four magnetic dioxides of actinides HSE06 missed the measured gap by 0.3 eV on average.", "Coordinates of k are in the reciprocal axes of the conventional cell.", "The remaining notes are on the crystal's structure and ground state.", "Nearly all the compounds of Am from which the hull is built are copies of like elements' compounds, so a missing competing phase is likelier than usual.", "A partly filled 5f shell has several states in r²SCAN, and a calculation can end in one that is up to 0.1 eV per atom above the lowest, with another gap and another ranking of the magnetic orders. In our tests against measurement, r²SCAN bound trivalent americium too weakly, by about 0.8 eV for each Am atom, and tetravalent by 0.4. So it can make americium divalent where it really isn't.", "The ground state's moments on americium are the spins alone, without the orbital moments that spin–orbit coupling brings. In trivalent americium, the usual kind, the orbital moment cancels the spin, so americium may really have no moment.", "r²SCAN puts the filled 5f levels of americium too high and the empty ones too low, so the real gap may be much wider than r²SCAN's, as it was by 1.5 to 2 eV in our tests of three dioxides.", "The ground state's two gaps alone don't show whether spin–orbit coupling has inverted the bands.", "With spin–orbit coupling a gap in r²SCAN is usually too narrow, unless the bands are inverted, so it needn't be nearer the real one than the gap without.", "r²SCAN can choose the wrong magnetic order, or give one to a crystal that really has none."], "caution": "Some of these results are doubtful; see the notes after them.", "structure": {"cell": {"a": 7.31, "b": 6.094, "c": 7.503, "beta": 117.1}, "sites": [["Ba", "2a", 0.1296, -0.0017, 0.3958], ["Ba", "2a", 0.3104, 0.5, 0.1369], ["Al", "2a", 0.1653, 0.9895, 0.8399], ["Am", "2a", 0.4021, 0.4992, 0.6618], ["O", "2a", 0.0952, 0.5139, 0.3425], ["O", "2a", 0.2119, 0.0105, 0.091], ["O", "2a", 0.2445, 0.7295, 0.7926], ["O", "2a", 0.298, 0.1968, 0.7812], ["O", "2a", 0.4957, 0.7702, 0.504]], "relaxed_in": "r²SCAN", "starting_structure": "a guess, made by putting other elements into another crystal's structure, with its cell estimated from like compounds, by learned potentials and a fit to DFT's volumes"}, "values": {"refractive_index_at_long_wavelengths": 2.01, "electronic_permittivity": 4.05, "refractive_index_at_589_nm": 2.19, "refractive_index_at_589_nm_by_polarisation": {"at 51° from a": 1.9, "along b": 2.3, "at 24° from c": 2.35}, "birefringence_at_long_wavelengths": 0.245, "birefringence_at_589_nm": 0.447, "abbe_number": null, "onset_of_direct_absorption_at_1_per_μm_eV": 2.72, "onset_above_band_gap_eV": 0.01, "onset_of_direct_absorption_at_10_per_μm_eV": 2.74, "direct_absorption_at_589_nm_per_μm": 0, "efficiency_of_an_ideal_solar_cell_0.5_μm_thick_by_direct_absorption_percent": 6.6}, "ground_state": {"method": "r²SCAN", "program": "dft", "energy_above_hull_meV_per_atom": 3, "magnetic_order": "ferromagnetic", "kind_of_order_is_decided_in_this_method": false}, "notes_on_the_results": {"notes": ["Spin–orbit coupling takes much of r²SCAN's gap, so this spectrum, which lacks it, may be far from the real one.", "Every transition is moved up by 2.05 eV, which makes the least direct gap 2.72 eV, as in HSE06. That is also its band gap.", "The transition across r²SCAN's least direct gap, at the zone-boundary point k = (0, 0, 0.5), is weak: its Kane energy 2|p|²/m is 0.02 eV, as a mean over polarisations. No transition at that point up to 3.0 eV higher has a mean Kane energy of 1 eV. But absorption is strong just above that gap, so the transition across the least direct gap doesn't describe the edge.", "The polarisations' onsets lie close together: their spread, from where one reaches 1 per μm to where all do, is 0.03 eV.", "Up to 10 eV, the mean ε₂, smoothed by 0.1 eV, has peaks of 7.6 at 2.8 eV, 0.67 at 3.8 eV and 1.2 at 5.8 eV.", "The mean index rises by 0.4061 from 656 to 486 nm, for an Abbe number of 2.9, which doesn't count, since the crystal absorbs at or near those wavelengths.", "Sunlight (AM1.5G) offers 3.8 mA/cm² above the band gap of 2.72 eV, of which a film 500 nm thick on a mirror, with no reflection at its front, absorbs 3.0. With only the radiative loss of a perfect absorber with that gap, a film's efficiency would be 6.6%. That is as uncertain as the absorption near the edge.", "The shift exceeds the gap that it corrects, so the strength of the absorption near the edge is uncertain. Where that absorption is strong, the index is uncertain too, even at long wavelengths. In a magnet one shift for all transitions is crude, and those within an ion's own shell, which colour many such crystals, are missing. With Am, spin–orbit coupling could lower the edge by anything from almost nothing to about 1.2 eV, and no value from this spectrum is corrected for that. If p, d or f levels of Am form a band edge, spin–orbit coupling mixes them, which can brighten a weak or forbidden transition, though not one that parity forbids. r²SCAN misplaces the f levels of Am, so the transitions from or to them are unreliable.", "The remaining notes are on the crystal's structure and ground state.", "The magnetic order is undecided, since the lowest states are too close to rank with confidence."]}, "run_times": {"this_property": ["HSE06 single point with band energies, 2 runs (18 atoms, 30 k-points, bands at 8 k-points, spin-polarised): 9.8 to 16 min each on 16 vCPUs (Intel Xeon).", "PBEsol+U single point, 3 runs (18 atoms, 8 k-points, spin-polarised): 15 to 65 s each on 4 vCPUs (Intel Xeon), summing to 2.2 min.", "PBEsol+U search for the lowest filling of the orbitals (18 atoms, 8 k-points, spin-polarised, light settings): 2.9 min on 4 vCPUs (Intel Xeon).", "r²SCAN single point with independent-particle optics, 2 runs (18 atoms, 192 k-points, spin-polarised): 3.6 min (1 k-point for the optics, 69 empty bands) and 9.6 min (105 empty bands, k·p interpolation between the k-points) on 16 vCPUs (Intel Xeon).", "Together these used 11 vCPU-hours."]}}